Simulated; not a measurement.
{"formula": "LaAu2Ge2", "space_group": "I4/mmm", "property": "optical response and colour of a metal", "method": {"name": "r²SCAN", "program": "dft", "known_error": "In our tests on 21 metals, its reflectance near 633 nm missed the measured one by 4 percentage points in the median, but by 19 to 28 in copper, TiN and AuAl₂, and in an earlier test by 38 in VN."}, "notes": ["The spectrum is that of independent particles, without local fields or spin–orbit coupling. The free electrons' damping isn't calculated, but taken as 0.1 eV. The transitions between bands are smeared by 0.1 eV, and their lifetimes, which would smooth peaks and dips, are left out.", "A reflectance is a flat surface's at normal incidence, and the colour is that of its mirror reflection in daylight. They and ε are means over polarisations. The film is free-standing and has that mean ε, and the sunlight is AM1.5G. The sphere is far smaller than the wavelength, and a value for a range is a mean over photon energy. The dip is the lowest clear local minimum from 390 to 750 nm, and its place is only rough.", "r²SCAN puts the filled d bands of Au too high, so any transitions from them begin too low, in a true metal by some tenths of an eV. r²SCAN misplaces the f levels of La, so the transitions from or to them are unreliable.", "The lowest plasmon is taken as the first energy at which ε₁ rises through zero with an ε₂ under 2, or under 5 if that zero is sharp. The strongest peak of energy loss can lie far higher. Over 8 eV ε₁ often grazes zero, so the plasmon can be many eV wide, and another zero could have counted. Its energy hasn't been tested against measurement."], "structure": {"cell": {"a": 4.469, "c": 10.49}, "sites": [["La", "2a", 0, 0, 0], ["Au", "4d", 0, 0.5, 0.25], ["Ge", "4e", 0, 0, 0.3825]], "relaxed_in": "r²SCAN", "starting_structure": "a calculated one from the Alexandria database"}, "values": {"unscreened_plasma_energy_of_free_electrons_eV": 4.93, "least_unscreened_plasma_energy_over_polarisations_eV": 4.77, "polarisation_of_plasmon_and_onset": "none, as they are those of the mean ε", "lowest_plasmon_eV": 12.99, "interband_onset_eV": null, "reflectance_percent": {"450 nm": 52, "550 nm": 54, "633 nm": 51, "650 nm": 51}, "permittivity_at_633_nm": {"ε1": 5.0, "ε2": 18}, "dip_in_reflectance": {"wavelength_nm": 740, "reflectance_percent": 50}, "interband_ε2": {"0.5 eV": 23, "0.75 eV": 26, "1 eV": 33, "1.25 eV": 21, "1.5 eV": 17, "2 eV": 18, "3 eV": 15, "5 eV": 8.2}, "colour_CIELAB": {"L*": 78, "a*": -1, "b*": 1, "C*": 2}, "sunlight_absorbed_by_an_opaque_piece_percent": 44, "daylight_through_a_10_nm_film_percent": 23, "width_of_hyperbolic_range_eV": 0.0, "absorption_of_a_small_sphere_in_water_um2_per_um3": {"400 to 700 nm": 14, "700 to 1350 nm": 6.3}, "mean_interband_ε2_from_800_to_2500_nm": 25}, "ground_state": {"method": "r²SCAN", "program": "dft", "energy_above_hull_meV_per_atom": 0, "magnetic_order": "none"}, "notes_on_the_results": {"notes": ["The free electrons' plasma energy is 4.93 eV (4.8 across c and 5.2 along c). The mean ε₁ first rises through zero at 1.55 eV, but with an ε₂ of 17 that is too damped to count as a plasmon. The lowest zero that is sharp, or has little loss, is the plasmon at 12.99 eV.", "Up to 8 eV, the mean ε₂ of the transitions between bands has local peaks of 33 at 1.0 eV and 20 at 2.2 eV. It is already over 1 at 0.3 eV, the lowest energy that is looked at, so no onset is given. A clear window, in which it stays under 1 just above the plasmon, is looked for only where the plasmon lies under 5 eV.", "At 633 nm, by axis, ε is 11 + 18i across c and −6.1 + 18i along c. Depending on the polarisation, it reflects 47% across c and 59% along c, a contrast of 13 points by the unrounded values.", "The absorption of a small sphere of it in water has no strong, clear peak between 0.5 and 5 eV, but rises to 60 μm² per μm³ by 5 eV. The sphere's plasmon needs ε₁ near −3.5 and a small ε₂.", "From 1.36 eV to 2.77 eV, ε₁ is negative for one polarisation and positive for another, and that is the widest of several such stretches. But to count as hyperbolic it has to be larger in size than ε₂ in both, and no such range is 0.05 eV wide. Within that stretch it comes nearest at 1.61 eV, where ε is 6.3 + 14i across c and −9.4 + 21i along c."]}, "run_times": {"this_property": ["r²SCAN single point with independent-particle optics (5 atoms, 600 k-points, 43 empty bands): 6.1 min on 4 vCPUs (AMD EPYC)."]}}